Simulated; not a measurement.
{"formula": "SrAl2S4", "space_group": "Fddd", "property": "point defect", "of": {"defect": "S on Al's site", "site": ["Al", "32h", 0.1219, 0.2627, 0.7504]}, "method": {"name": "DD-RSH-CAM supercell at one k-point, with the atoms held where r²SCAN left them after a search in PBEsol, and corrected for its size", "program": "VASP 6.6.1, with our DFT code for the band gap and the permittivities, and pydefect 0.10.1 for the correction"}, "notes": ["Only the nearest neighbours are listed, so longer bonds may be left out.", "The remaining notes are on the crystal's structure and ground state.", "The gap in r²SCAN is typically 20 to 30% too narrow, by our tests."], "caution": "Some of these results are doubtful; see the notes after them.", "structure": {"origin_choice": 2, "cell": {"a": 12.174, "b": 20.55, "c": 21.04}, "sites": [["Sr", "8a", 0.125, 0.125, 0.125], ["Sr", "8b", 0.125, 0.125, 0.625], ["Sr", "16g", 0.125, 0.125, 0.3736], ["Al", "32h", 0.084, 0.303, 0.2499], ["Al", "32h", 0.1219, 0.2627, 0.7504], ["S", "32h", 0.0007, 0, 0.9189], ["S", "32h", 0.0009, 0.2503, 0.6693], ["S", "32h", 0.0097, 0.3459, 0.4992], ["S", "32h", 0.014, 0.0747, 0.7507]], "relaxed_in": "r²SCAN", "starting_structure": "a calculated one from the Materials Project"}, "values": {"host_band_gap_eV": 5.72, "stable_charges": null, "transition_levels": [{"charges": "+3/+1", "above_valence_band_eV": null, "below_conduction_band_eV": null}, {"charges": "+1/0", "above_valence_band_eV": null, "below_conduction_band_eV": null}, {"charges": "0/-1", "above_valence_band_eV": null, "below_conduction_band_eV": null}, {"charges": "-1/-3", "above_valence_band_eV": null, "below_conduction_band_eV": null}]}, "ground_state": {"method": "r²SCAN", "program": "our DFT code", "energy_above_hull_meV_per_atom": 0, "magnetic_order": "none"}, "notes_on_the_results": {"notes": ["Charges from +3 to −3 were calculated, in a supercell of 56 atoms whose images lie 11.9 Å apart. There, at one mean-value k-point, away from Γ, VASP relaxed 31 defect structures with PBEsol, and then, with r²SCAN, the best at each charge that the defect held. A relaxation stops, often at its first step in the second functional, once it is predicted to gain under 4 meV more in the first or 8 meV in the second, and that gain is counted. One that runs out of steps may have up to 50 meV left. The size correction (after Kumagai and Oba) uses a static permittivity of 7.4 to 8.2 by axis. Of two sites it is on the one that is lowest at a charge of +3, by 0.07 eV in PBEsol. Its other charges were started only there, and on another site its levels may differ.", "VASP then ran DD-RSH-CAM on seven of the defect's structures and on the perfect cell, with the atoms held. Those are the states that were stable in r²SCAN or might become so, and the hybrid hasn't tested any other charge. The valence-band top is the perfect cell's highest level, moved by r²SCAN's step from its k-point to the true top, and the gap of 5.7 eV is DD-RSH-CAM's by our DFT code. DD-RSH-CAM's share of exact exchange falls from 100% at short range to 24% at long range, which is the inverse of the crystal's electronic permittivity, and is half way between at 0.4 Å.", "The study in r²SCAN has these doubts. At a charge of +3, but for the move of the valence-band top to HSE06's, holes are bound hardly more deeply than in the perfect crystal, if at all, and may lie on the host. So that charge isn't counted. Whether a charge more positive than +2 is stable isn't known, since that turns on an energy that this method can't give. Whether a charge more negative than +2 is stable isn't known, since that turns on an energy that this method can't give. The hybrid ran only on its structures, so a level beside a charge of +3 isn't settled here either.", "As the Fermi level rises through the gap, the defect's charge seems to go from +3 to +1, then 0, then −1, then −3. (+3/+1) isn't settled: at a charge of +2, its electron might trap itself in so polar a crystal, and no distortion that would trap it was calculated. Whatever that state's energy, the charges +3 and +1 cross 0.69 eV above the valence-band top and 5.03 eV below the conduction-band bottom. The charge of +1 may not be stable at all, since the state at a charge of +2 may lie lower. (+1/0) isn't settled, and came out 2.06 eV above the valence-band top and 3.66 eV below the conduction-band bottom. (0/−1) isn't settled, and came out 2.39 eV above the valence-band top and 3.33 eV below the conduction-band bottom. (−1/−3) isn't settled, and came out 3.74 eV above the valence-band top and 1.98 eV below the conduction-band bottom. It takes more than one electron at once (negative U), and there the charge −2 lies 0.31 eV higher.", "Counting from the valence-band top, the study from r²SCAN's energies, in HSE06's gap of 4.8 eV, has (+3/+1) unsettled at 0.07 eV; (+1/0) unsettled at 1.34 eV; (0/−1) at 2.28 eV; (−1/−3) at 3.19 eV. That puts (0/−1) 2.53 eV and (−1/−3) 1.62 eV below HSE06's conduction-band bottom. That study's energy at a charge of 0 isn't plain r²SCAN's, whose self-interaction tends to spread a carrier. The trapped hole's energy is taken from its orbital, as calculated in the same structure without that carrier. Not all of that study's levels are settled.", "At a charge of +3, it has 4 S at 2.03 to 2.11 Å, where Al had 4 S at 2.24 to 2.27 Å. At a charge of +1, it has 3 S at 2.12 to 2.28 Å, where Al had 4 S at 2.24 to 2.27 Å (of which 1 S is now 2.66 Å away). At a charge of 0, with one unpaired electron and 89% of the atoms' spin on three S, it has 2 S at 2.09 Å, where Al had 4 S at 2.24 to 2.27 Å (of which 2 S are now 2.77 to 2.93 Å away), and lies 0.4 Å off the site. At a charge of −1, it has 2 S at 2.13 Å, where Al had 4 S at 2.24 to 2.27 Å (of which 2 S are now 2.75 to 3.51 Å away), and lies 0.7 Å off the site, and 2 S atoms have moved 0.7 to 0.8 Å away from the defect's site. At a charge of −3, it has 1 S at 2.08 Å and 1 Al at 2.27 Å, where Al had 4 S at 2.24 to 2.27 Å (of which 3 S are now 3.47 to 4.27 Å away), and lies 1.9 Å off the site, and one S atom has moved 1.1 Å off its site.", "At a charge of +1, DD-RSH-CAM leaves a force of 0.8 eV/Å, net of any in the perfect cell, on an atom, so that state might gain up to some tenths of an eV by relaxing. With self-interaction taken out, the study in r²SCAN traps a hole 2.28 eV from the valence-band top, at a charge of 0. Methods can differ by half an eV or more on such a carrier, even on one structure."], "on_the_method": {"known_error": "This sort of defect wasn't checked systematically, but donors' levels deeper than 0.1 eV were 0.4 eV from measured ones on average, and anion vacancies' 0.2 eV."}}, "run_times": {"this_property": ["Our DFT code, r²SCAN DFPT permittivity and Born charges with their ground state (56 atoms, 2×2×2 k-mesh, further k-points of its own for the field's response): 71 s on 16 vCPUs (AMD EPYC).", "Our DFT code, RPA@r²SCAN dielectric matrix at one q-point with its ground state (56 atoms, 1 k-point, 5,489 empty bands, 100 eV screening cutoff): 5.8 min on 16 vCPUs (AMD EPYC).", "Our DFT code, DD-RSH-CAM single point (56 atoms, 4 k-points): 3.7 min on 32 vCPUs (AMD EPYC).", "Our DFT code, DD-RSH-CAM's screened stand-in single point with band energies (56 atoms, 4 k-points, bands at 1 k-point): 6.2 min on 32 vCPUs (AMD EPYC).", "Our DFT code, r²SCAN single point (56 atoms, 2×2×2 k-mesh): 31 s on 4 vCPUs (AMD EPYC).", "Our DFT code, HSE06 single point with band energies (56 atoms, 4 k-points, bands at 1 k-point): 3.6 min on 32 vCPUs (AMD EPYC).", "Our DFT code, r²SCAN single point with band energies (56 atoms, 3×3×3 k-mesh, bands at 4 k-points): 23 s on 16 vCPUs (AMD EPYC).", "Our DFT code, r²SCAN DFPT Γ-point phonons, permittivity and Born charges with their ground state (56 atoms, 2×2×2 k-mesh, further k-points of its own for the field's response): 3.5 min on 16 vCPUs (AMD EPYC).", "pydefect, finite-size charge corrections, 48 runs: 2 to 3 s each on 4 vCPUs, summing to 1.7 min.", "Its runs, timed or not, include those on the perfect crystal, and the semilocal search for the defect's structures."]}}